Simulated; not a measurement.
{"formula": "Ca6AgZn5", "space_group": "Cmmm", "property": "electric field gradients and quadrupole couplings", "method": {"name": "r²SCAN", "program": "dft", "known_error": "In our tests on 74 crystals, 83 quadrupole couplings of various elements lay typically 10% from the measured ones, and within 25% four times in five, though small ones can be far off."}, "caution": "Some of these results are doubtful; see the notes after them.", "structure": {"cell": {"a": 5.176, "b": 15.538, "c": 7.305}, "sites": [["Ca", "4k", 0, 0, 0.2503], ["Ca", "8n", 0, 0.3332, 0.2506], ["Ag", "2b", 0.5, 0, 0], ["Zn", "2c", 0.5, 0, 0.5], ["Zn", "4i", 0, 0.1701, 0], ["Zn", "4j", 0, 0.1663, 0.5]], "relaxed_in": "r²SCAN", "starting_structure": "a calculated one from the Alexandria database"}, "values": {"sites": null}, "ground_state": {"method": "r²SCAN", "program": "dft", "energy_above_hull_meV_per_atom": 31, "magnetic_order": "none"}, "notes_on_the_results": {"notes": ["The gradients are for atoms at rest. Vzz is the tensor's principal value of largest size, in 10²¹ V/m², and η its asymmetry. C_Q is the size of eQVzz/h, for ⁶⁷Zn, which has spin 5/2 and Q = +122 mb (Stone, IAEA, INDC(NDS)-0833, 2021). A site's number counts its element's sites in the structure's order. None is given as a value, since a gradient at Zn didn't settle.", "At Zn1, Vzz = +0.54 along c and η = 0.11, so ⁶⁷Zn has C_Q = 1.60 MHz and its highest NQR line at 0.479 MHz. A coarser mesh of k-points changes it by 8%.", "The gradient at Zn2 didn't settle, since its Vzz of about −0.18 changes by 0.05 on a coarser mesh of k-points.", "The gradient at Zn3 didn't settle, since its Vzz of about −0.07 changes by 0.05 on a coarser mesh of k-points.", "Vzz at other sites: Ca1 −0.03, Ca2 +0.10, Ag −1.15.", "At another element's site that isn't called unsure, a coarser mesh of k-points may change the gradient by up to a quarter, or by 0.04 × 10²¹ V/m² where it is small."]}, "run_times": {"this_property": ["r²SCAN single point with electric field gradients, 2 runs (12 atoms): 15 s (320 k-points) and 17 s (576 k-points) on 16 vCPUs (AMD EPYC)."]}}